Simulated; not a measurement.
{"material": "amorphous Si₆₆La₃₄ oxide", "nominal_atomic_percent": {"La": 12.01, "O": 64.66, "Si": 23.32}, "how_its_cells_were_made": "The learned potential PET-MAD-S 1.6 cooled 6 melts of about 100 atoms (starting temperature 3600 to 4100 K) at 79 to 89 K/ps, with its pressure corrected to DFT's, to 45% of their starting temperature, and then to 300 K in a few ps. VASP, in r²SCAN+rVV10 without spin, then relaxed each glass's atoms and volume at 0 K. Springs kept the hot anions from pairing. So fast a quench leaves more disorder than a real glass has, and the composition may really crystallise or unmix.", "cell": "Number 5 of 6. One cell's values scatter about the glass's.", "atoms_in_the_cell": {"La": 12, "O": 64, "Si": 23}, "structure": {"method": "A learned potential's quench, last relaxed in r²SCAN+rVV10 by our DFT code.", "cubic_cell_side_angstrom": 11.202, "positions_angstrom": {"La": [[9.09, 6.1, 1.82], [2.54, 1.67, 9.44], [10.11, 6.53, 9.33], [7.96, 1.32, 11.01], [4.86, 10.26, 0.93], [7.68, 9.01, 3.88], [3.19, 5.01, 3.14], [10.55, 10.56, 8.97], [5.2, 4.48, 6.46], [1.79, 7.41, 0.88], [8.98, 5.02, 5.36], [6.32, 1.96, 3.6]], "O": [[10.23, 6.74, 4.3], [3.65, 5.38, 9.76], [8.03, 0.5, 6.39], [7.69, 8.44, 6.17], [9.13, 8.47, 1.83], [6.15, 5.2, 9.15], [10.57, 5.84, 7.13], [5.4, 10.04, 7.85], [9.33, 10.83, 0.32], [2.65, 9.61, 0.36], [6.84, 4.2, 4.23], [6.15, 8.43, 1.9], [4.73, 3.28, 2.37], [0.29, 8.84, 7.75], [7.16, 5.84, 6.6], [9.59, 4.25, 9.33], [1.35, 4.02, 9.99], [1.21, 0.49, 7.88], [1.45, 10.17, 5.73], [4.54, 9.63, 5.43], [3.63, 3.43, 5.05], [8.92, 2.17, 4.62], [8.33, 2.97, 7.36], [5.78, 1.33, 1.1], [5.72, 7.13, 10.87], [4.4, 3.3, 8.5], [10.94, 5.47, 0.46], [5.39, 3.6, 11.01], [10.14, 8.6, 10.51], [0.86, 5.01, 5.24], [7.69, 6.55, 3.85], [0.26, 9.51, 1.27], [2.1, 2.59, 3.19], [7.42, 7.41, 8.68], [3.96, 0.9, 4.37], [3.94, 6.95, 1.59], [2.18, 4.96, 1.06], [9.68, 1.61, 9.09], [6.66, 10.58, 10.29], [1.41, 6.62, 3.17], [1.36, 6.64, 9.75], [5.0, 5.98, 4.37], [8.15, 6.16, 10.82], [1.93, 4.97, 7.68], [8.32, 2.16, 2.04], [2.97, 8.77, 7.35], [3.28, 2.11, 0.38], [9.04, 10.79, 4.1], [6.13, 2.33, 6.12], [1.34, 7.55, 5.64], [10.83, 1.7, 3.02], [10.56, 0.56, 6.12], [0.53, 2.86, 0.96], [4.32, 0.29, 9.7], [6.64, 1.17, 8.51], [5.29, 7.58, 7.04], [6.25, 5.75, 1.97], [1.73, 1.62, 5.57], [9.68, 4.17, 3.13], [0.94, 0.11, 10.52], [1.6, 0.47, 1.82], [3.62, 9.92, 2.88], [5.98, 10.79, 3.58], [10.98, 3.32, 7.22]], "Si": [[2.88, 2.1, 4.56], [0.97, 0.41, 6.3], [5.51, 7.08, 1.3], [9.71, 3.04, 8.32], [0.6, 6.58, 4.57], [9.89, 9.37, 0.73], [4.44, 10.52, 4.08], [7.25, 1.75, 7.1], [1.38, 10.57, 0.67], [4.7, 2.58, 0.91], [1.0, 1.9, 2.19], [6.38, 5.64, 3.63], [9.2, 0.64, 5.26], [5.73, 11.07, 9.06], [0.53, 4.76, 6.84], [9.48, 2.58, 3.08], [4.88, 4.31, 9.65], [6.94, 7.38, 7.07], [4.52, 9.02, 6.93], [2.11, 5.33, 9.27], [6.87, 6.48, 9.92], [0.89, 4.32, 0.37], [1.47, 8.8, 6.66]]}}, "density": {"method": "The volume that VASP's r²SCAN+rVV10 gave after the learned potential's quench.", "known_error": "It was 4% from the measured density (root mean square) in 45 oxide glasses and dense films.", "g_per_cm3": 3.94}, "thermal_conductivity": {"method": "Calculated by the harmonic theory of Allen and Feldman, in r²SCAN+rVV10 without spin, by our plane-wave PAW DFT code. That relaxed the cell's atoms again at its volume, to 0.003 eV/Å, and found its force constants by perturbation theory, at 500 eV and Γ. They were interpolated to 4×4×4 wavevectors, with the long-ranged forces of the Born charges. A mode's diffusivity sums its couplings to the others by the heat flux, and we gave that sum's delta function a Gaussian's standard deviation of 1.3 meV, which is four spacings of the lower half of the modes. The modes have Bose–Einstein statistics, and the structure is frozen at every temperature. Anharmonicity, the long free paths of sound waves, any electrons' heat and a film's interfaces are left out.", "known_error": "It usually reads low, and it failed its check on films. For about 55 bulk oxide glasses at room temperature, it gave a median 0.8 of the measured value, and 0.65 to 1.1 for eight in ten. About a quarter of those were measured as diffusivities, which we multiplied by our own heat capacities. For 19 oxide and nitride films the median was 0.8 too, but that range was 0.5 to 1.6, and it predicted the changes between one laboratory's films no better than assuming none. In–Zn and In–Ga–Zn oxides read 0.45 to 0.75, and no oxide of Hf or Zr could be checked. Other temperatures are nearly unchecked, and the cold values can be much lower still, as Si₃N₄'s was at 100 K.", "at_300_k_w_per_m_k": 0.638, "along_x_y_and_z_at_300_k_w_per_m_k": [0.614, 0.605, 0.697], "by_temperature_w_per_m_k": {"100 K": 0.344, "150 K": 0.458, "200 K": 0.538, "250 K": 0.595, "300 K": 0.638, "400 K": 0.699, "500 K": 0.737, "600 K": 0.761}}, "dielectric_response": {"method": "Perturbation theory in r²SCAN+rVV10 by our DFT code, on a shifted 2×2×2 mesh, with the ions' part from the harmonic modes at Γ. One soft mode can dominate that part in a cell.", "known_error": "These weren't themselves checked against measurements. In 356 oxide cells both constants were a median 2% above those of a method in VASP, whose static constant erred by about 25% against measured oxides. That one was 1.6 to 1.8 times too high for five of nine films with much La or Zr, and only 0.4 to 0.6 of the four highest measured constants, those of Nb₂O₅, SrTa₂O₆, LaLuO₃ and a bismuth borate.", "electronic_dielectric_constant": 2.92, "static_dielectric_constant": 9.13, "mean_born_charges_e": {"La": 3.95, "O": -1.92, "Si": 3.27}}, "run_times": ["r²SCAN+rVV10 relaxation, perturbation theory with a field and Allen–Feldman sums in our DFT code (99 atoms): 512 s on 16 vCPUs (AMD EPYC)."]}